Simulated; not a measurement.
{"formula": "Y3Fe7Cu2", "space_group": "R-3m", "property": "Bader charges", "method": {"name": "r²SCAN, with Bader's analysis of the density", "program": "our DFT code", "known_error": "In our tests on over 100 crystals, our DFT code's and VASP's mean charges of an element differed by 0.01 e in the median, and by about 0.3 e at most, in perchlorates, where our DFT code's match a calculation with all the electrons."}, "notes": ["Sites are numbered by element in the order of the structure's list, and are given only where an element's atoms differ by 0.05 e or more.", "A Bader charge is not an oxidation state: in a salt it's usually smaller, and in an alloy it also counts how the atoms share the space.", "Our own script averages the atoms' charges, and gives any maximum of the density on a bond between two like atoms of a non-metal or metalloid to those atoms.", "Electrons between the atoms, as in an electride, count as an atom's unless the density has a maximum there.", "The remaining notes are on the crystal's structure and ground state.", "r²SCAN puts the magnetic metals Cr, Fe and Co too low in energy beside many of their compounds, so one that has been made can seem unstable, most of all where that element is among its competing phases.", "r²SCAN can give a metal moments that are too large, or that the real one lacks, and can choose the wrong order."], "caution": "The crystal's structure or ground state is in some doubt; see the notes after the results.", "values": {"mean_charges_e": {"Y": 1.51, "Fe": -0.47, "Cu": -0.63}, "charges_of_unlike_sites_e": {"Y1": 1.66, "Y2": 1.43, "Fe1": -0.63, "Fe2": -0.44}, "mean_basin_volumes_Å3": {"Y": 15.1, "Fe": 16.1, "Cu": 15.6}}, "structure": {"cell": {"a": 5.107, "c": 25.104}, "sites": [["Y", "3a", 0, 0, 0], ["Y", "6c", 0, 0, 0.1415], ["Fe", "3b", 0, 0, 0.5], ["Fe", "18h", 0.1686, 0.8314, 0.2505], ["Cu", "6c", 0, 0, 0.3321]], "relaxed_in": "r²SCAN", "starting_structure": "a calculated one from the Alexandria database"}, "ground_state": {"method": "r²SCAN", "program": "our DFT code", "energy_above_hull_meV_per_atom": 104, "magnetic_order": "ferromagnetic", "kind_of_order_is_decided_in_this_method": false}, "notes_on_the_results": {"notes": ["The remaining notes are on the crystal's structure and ground state.", "The magnetic order is undecided, since the lowest states are too close to rank with confidence."]}, "run_times": {"this_property": ["Our DFT code, r²SCAN single point with Bader charges (12 atoms, 512 k-points, spin-polarised): 62 s on 16 vCPUs (Intel Xeon)."]}}